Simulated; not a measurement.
{"formula": "In7AlSb8", "space_group": "F-43m", "property": "band gap", "method": {"name": "HSE06, without phonons or spin–orbit coupling, but for the values that name the coupling", "program": "dft"}, "notes": ["Whether the gap is direct is left open, since the calculated cell is nearly 8 copies of a smaller one, whose bands it folds together.", "The change that spin–orbit coupling makes to the gap is from HSE06 made self-consistent with it.", "The gap with the coupling is the one to compare with measurement.", "In our tests on 16 gaps under 4 eV, HSE06 with the coupling was 0.2 eV narrower than measured on average, and it can be 1 eV narrower in an ionic crystal.", "The remaining notes are on the crystal's structure and ground state.", "The ground state's two gaps alone don't show whether spin–orbit coupling has inverted the bands."], "values": {"band_gap_eV": 0.59, "gap_type": null, "least_direct_gap_eV": null, "band_gap_with_spin_orbit_eV": 0.34}, "structure": {"cell": {"a": 12.947}, "sites": [["In", "4a", 0, 0, 0], ["In", "24g", 0.0008, 0.25, 0.25], ["Al", "4b", 0.5, 0.5, 0.5], ["Sb", "16e", 0.3792, 0.3792, 0.3792], ["Sb", "16e", 0.875, 0.875, 0.875]], "relaxed_in": "r²SCAN+rVV10", "starting_structure": "an ordered model of a disordered alloy, made by putting other elements into a structure from the Materials Project or the Crystallography Open Database and relaxing it with the learned potential PET-OMat"}, "ground_state": {"method": "r²SCAN+rVV10", "program": "dft", "energy_above_hull_meV_per_atom": 5, "band_gap_eV": 0.34, "band_gap_with_spin_orbit_eV": 0.12, "magnetic_order": "none"}, "notes_on_the_results": {"on_the_method": {"known_error": "In our tests on 27 semiconductors to which it gave under 1 eV, HSE06 missed the measured gap by 0.2 eV on average."}}, "run_times": {"this_property": ["HSE06 single point, 2 runs (16 atoms): 15 s (16 k-points) and 22 s (3×3×3 k-mesh) on 16 vCPUs.", "HSE06+SOC single point (16 atoms, 3×3×3 k-mesh): 97 s on 32 vCPUs (AMD EPYC).", "HSE06+SOC single point with band energies, 3 runs (16 atoms, 3×3×3 k-mesh, bands at 2 k-points): 10 to 11 min each on 8 vCPUs (AMD EPYC), summing to 33 min.", "Together these used 5.4 vCPU-hours."]}}